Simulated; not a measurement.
{"formula": "Y3Ni4B4N3", "space_group": "I4/mmm", "property": "Bader charges", "method": {"name": "r²SCAN, with Bader's analysis of the density", "program": "our DFT code", "known_error": "In our tests on over 100 crystals, our DFT code's and VASP's mean charges of an element differed by 0.01 e in the median, and by about 0.3 e at most, in perchlorates, where our DFT code's match a calculation with all the electrons."}, "notes": ["Sites are numbered by element in the order of the structure's list, and are given only where an element's atoms differ by 0.05 e or more.", "A Bader charge is not an oxidation state: in a salt it's usually smaller, and in an alloy it also counts how the atoms share the space.", "Our own script averages the atoms' charges, and gives any maximum of the density on a bond between two like atoms of a non-metal or metalloid to those atoms.", "Electrons between the atoms, as in an electride, count as an atom's unless the density has a maximum there."], "values": {"mean_charges_e": {"Y": 1.9, "Ni": -0.2, "B": 0.42, "N": -2.2}, "charges_of_unlike_sites_e": {"Y1": 1.86, "Y2": 1.93, "N1": -2.33, "N2": -2.14}, "mean_basin_volumes_Å3": {"Y": 12.8, "Ni": 11.9, "B": 6.7, "N": 13.6}}, "structure": {"cell": {"a": 3.473, "c": 25.451}, "sites": [["Y", "2a", 0, 0, 0], ["Y", "4e", 0, 0, 0.2999], ["Ni", "8g", 0, 0.5, 0.1021], ["B", "4e", 0, 0, 0.1498], ["B", "4e", 0, 0, 0.4431], ["N", "2b", 0, 0, 0.5], ["N", "4e", 0, 0, 0.2073]], "relaxed_in": "r²SCAN", "starting_structure": "a calculated one from the Open Quantum Materials Database"}, "ground_state": {"method": "r²SCAN", "program": "our DFT code", "energy_above_hull_meV_per_atom": 27, "magnetic_order": "none"}, "run_times": {"this_property": ["Our DFT code, r²SCAN single point with Bader charges (14 atoms, 675 k-points): 41 s on 4 vCPUs (AMD EPYC)."]}}